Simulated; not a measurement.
{"formula": "PbGaF5", "space_group": "C2/c", "property": "refractive index and optical absorption", "method": {"name": "r²SCAN with spin–orbit coupling, by independent particles, with the shift that would give HSE06's gap without the coupling, and without excitons, local fields or phonons", "program": "dft", "known_error": "In our tests it missed 15 measured gaps of compounds of Tl, Pb or Bi by 0.4 eV on average, mostly too low, and eight refractive indices were 4% too high."}, "notes": ["Each transition is smeared by 0.1 eV, which limits how well an onset is placed.", "In our tests on five halides of Tl or Pb, HSE06's gap with the coupling was 0.4 to 1.0 eV narrower than the measured one.", "The remaining notes are on the crystal's structure and ground state.", "Without spin–orbit coupling, the gap in r²SCAN of a halide of Tl or Pb is typically about 10% too narrow.", "With spin–orbit coupling a gap in r²SCAN is usually too narrow, so it needn't be nearer the real one than the gap without."], "caution": "The crystal's structure or ground state is in some doubt; see the notes after the results.", "structure": {"cell": {"a": 8.624, "b": 6.768, "c": 7.726, "beta": 109.41}, "sites": [["Pb", "4e", 0, 0.4661, 0.25], ["Ga", "4a", 0, 0, 0], ["F", "4e", 0, 0.0567, 0.25], ["F", "8f", -0.0427, 0.2737, 0.9457], ["F", "8f", 0.2216, -0.0515, 0.5766]], "relaxed_in": "r²SCAN", "starting_structure": "a calculated one from the Alexandria database"}, "values": {"refractive_index_at_long_wavelengths": 1.61, "electronic_permittivity": 2.6, "refractive_index_at_589_nm": 1.64, "refractive_index_at_589_nm_by_polarisation": {"at 26° from a": 1.62, "along b": 1.63, "at 45° from c": 1.65}, "birefringence_at_long_wavelengths": 0.027, "birefringence_at_589_nm": 0.027, "abbe_number": 42, "onset_of_direct_absorption_at_1_per_μm_eV": 6.11, "onset_above_band_gap_eV": 0.2, "onset_of_direct_absorption_at_10_per_μm_eV": 6.24, "direct_absorption_at_589_nm_per_μm": 0, "efficiency_of_an_ideal_solar_cell_0.5_μm_thick_by_direct_absorption_percent": 0.0}, "ground_state": {"method": "r²SCAN", "program": "dft", "energy_above_hull_meV_per_atom": 37, "magnetic_order": "none"}, "notes_on_the_results": {"notes": ["Every transition is moved up by 0.94 eV, which without the coupling would make the least direct gap 6.35 eV, as in HSE06. The coupling narrows r²SCAN's least direct gap by 0.35 eV, to 5.06 eV, which the shift makes 6.00 eV. It narrows r²SCAN's band gap by 0.35 eV, and the same change turns the 6.26 eV in HSE06 into 5.91 eV.", "The polarisations' onsets lie close together: their spread, from where one reaches 1 per μm to where all do, is 0.06 eV.", "Up to 13 eV, the mean ε₂, smoothed by 0.1 eV, has peaks of 4.0 at 6.6 eV, 4.2 at 8.2 eV and 2.4 at 9.4 eV.", "Without the coupling, by the same functional and shift, absorption would reach 1 per μm at 6.57 eV, which is 0.31 eV above its band gap of 6.26 eV; the spread between polarisations would be 0.14 eV; the index at 589 nm would be 1.62; the Abbe number would be 47.0; a film's efficiency would be 0.0%.", "The remaining notes are on the crystal's structure and ground state.", "The crystal's relaxation moved far from the starting structure.", "The crystal lies 37 meV per atom above another structure of this formula, one built by analogy with a form of BaGaF₅, in space group P2_12_12_1."]}, "run_times": {"this_property": ["r²SCAN single point (14 atoms, 48 k-points): 17 s on 4 vCPUs (Intel Xeon).", "HSE06 single point with band energies (14 atoms, 30 k-points, bands at 6 k-points): 20 s on 16 vCPUs (Intel Xeon).", "r²SCAN+SOC single point with band energies (14 atoms, 48 k-points, with a search for the band edges over many further k-points): 13 s on 16 vCPUs (Intel Xeon).", "r²SCAN+SOC single point with independent-particle optics (14 atoms, 75 k-points, 2,025-point k-mesh for the optics, 214 bands): 13 min on 16 vCPUs (Intel Xeon).", "r²SCAN single point with independent-particle optics (14 atoms, 75 k-points, 2,025-point k-mesh for the optics, 107 bands): 50 s on 16 vCPUs (Intel Xeon).", "r²SCAN single point with independent-particle optics (14 atoms, 75 k-points, 107 bands, k·p interpolation between the k-points): 55 s on 4 vCPUs (Intel Xeon).", "Together these used 4.0 vCPU-hours."]}}